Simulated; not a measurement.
{"formula": "Fe3O4", "space_group": "Imma", "property": "refractive index and optical absorption", "method": {"name": "r²SCAN+U by independent particles, moved to HSE06's gap, without excitons, local fields, phonons or spin–orbit coupling", "program": "dft", "known_error": "We have no test on magnets, and in our tests on 54 other crystals with direct gaps over 1.2 eV, it missed the refractive index measured below the gap by 3% on average."}, "notes": ["In a magnet one shift for all transitions is crude, and those within an ion's own shell, which colour many such crystals, are missing.", "HSE06 can hold up moments and open a false gap in a compound that is really a metal, as many with one d electron or a mixed valence are.", "The onsets share the error of HSE06's gap. In our tests on 44 magnetic insulators of 3d metals, HSE06 missed the measured gap, mostly an edge of absorption, by 0.7 eV on average, and was usually too wide.", "Coordinates of k are in the reciprocal axes of the conventional cell.", "The remaining notes are on the crystal's structure and ground state.", "In our tests on oxides, the gap in r²SCAN with a U missed measured ones by 0.5 eV on average, and was about as often too wide as too narrow.", "r²SCAN+U can choose the wrong magnetic order, or give one to a crystal that really has none.", "With a U, an order of the d orbitals can distort a crystal far more than it really does."], "caution": "Some of these results are doubtful; see the notes after them.", "structure": {"cell": {"a": 5.914, "b": 5.979, "c": 8.506}, "sites": [["Fe", "4a", 0, 0, 0], ["Fe", "4c", 0.25, 0.25, 0.25], ["Fe", "4e", 0, 0.25, 0.6309], ["O", "8h", 0, 0.0041, 0.2382], ["O", "8i", 0.2358, 0.25, 0.9982]], "relaxed_in": "r²SCAN+U (U = 2.5 eV on Fe)", "starting_structure": "a measured one from the Crystallography Open Database"}, "values": {"refractive_index_at_long_wavelengths": 2.41, "electronic_permittivity": 5.82, "refractive_index_at_589_nm": 2.34, "refractive_index_at_589_nm_by_polarisation": {"along a": 2.28, "along b": 2.46, "along c": 2.28}, "birefringence_at_long_wavelengths": 0.131, "birefringence_at_589_nm": 0.18, "abbe_number": null, "onset_of_direct_absorption_at_1_per_μm_eV": 1.47, "onset_above_band_gap_eV": 0.63, "onset_of_direct_absorption_at_10_per_μm_eV": 1.6, "direct_absorption_at_589_nm_per_μm": 1.1, "efficiency_of_an_ideal_solar_cell_0.5_μm_thick_by_direct_absorption_percent": 16.9}, "measured": ["Measured on Fe3O4 (Fd-3m): refractive index 2.42 (at 589 nm, 298 K).", "Measured on Fe3O4 (magnetite, Fd-3m): refractive index 2.42 (visible).", "Measured on Fe3O4 (inverse spinel, Fd-3m): refractive index 2.42."], "ground_state": {"method": "r²SCAN+U", "program": "dft", "energy_above_hull_meV_per_atom": 0, "magnetic_order": "ferrimagnetic"}, "notes_on_the_results": {"notes": ["Every transition is moved up by 0.40 eV, which makes the least direct gap 0.98 eV, as in HSE06. The band gap in HSE06 is 0.84 eV, and without phonons nothing is absorbed between the two.", "The transition across r²SCAN+U's least direct gap, at the zone-boundary point k = (0, 0, 1), is forbidden or nearly so: its Kane energy 2|p|²/m is under 0.01 eV. No transition at that point up to 3.0 eV higher has a mean Kane energy of 1 eV.", "Direct absorption that is under 1 per μm, but can still matter in a thick piece, begins at the least direct gap of 0.98 eV.", "Some polarisation reaches 1 per μm at 1.09 eV, but from 1.13 to 1.42 eV none does, and only at 1.51 eV do they all. By axis, it is first reached at 1.09 eV along a, 1.43 eV along b and 1.51 eV along c.", "Up to 8 eV, the mean ε₂, smoothed, has peaks of 3.1 at 1.7 eV and 5.2 at 4.7 eV.", "Light of 589 nm lies above the direct gap, so the index there is the real part of a complex one, which we haven't tested and which can change fast with the wavelength. The mean index rises by 0.4031 from 656 to 486 nm, for an Abbe number of 3.3, which doesn't count, since the crystal absorbs at or near those wavelengths.", "Sunlight (AM1.5G) offers 52.6 mA/cm² above the band gap of 0.84 eV, of which a film 500 nm thick on a mirror, with no reflection at its front, absorbs 33.9. With only the radiative loss of a perfect absorber with that gap, a film's efficiency would be 16.9%.", "A weaker band lies below the main absorption, and the onset at 1 per μm may be either's.", "The remaining notes are on the crystal's structure and ground state.", "The crystal's relaxation began in space group Fd-3m with 14 atoms in the primitive cell, and didn't keep that symmetry."]}, "run_times": {"this_property": ["HSE06 single point, 2 runs (14 atoms, 48 k-points, spin-polarised): 44 s to 4.0 min each on 16 vCPUs (AMD EPYC).", "PBEsol+U single point, 2 runs (14 atoms, 16 k-points, spin-polarised): 8 to 14 s each on 4 vCPUs (AMD EPYC).", "PBEsol+U search for the lowest filling of the orbitals (14 atoms, 16 k-points, spin-polarised, light settings): 53 s on 4 vCPUs (AMD EPYC).", "r²SCAN+U single point with independent-particle optics, 2 runs (14 atoms, 245 k-points, spin-polarised): 34 s (1 k-point for the optics, 48 empty bands) and 7.1 min (66 empty bands) on 16 vCPUs (Intel Xeon).", "Together these used 3.4 vCPU-hours."]}}